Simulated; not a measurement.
{"title": "Next cycle's ligand exchange, on α-cristobalite SiO₂(101) with 4.9 single silanols per nm²: first SiCl₄ binds at O–H and loses Cl as HCl; then H₂O replaces the grafted group's Cl with OH, releasing HCl (three times); and in this step SiH(NMe₂)₃ binds at the grafted group's O–H and loses NMe₂ as HNMe₂", "sort": "next cycle's ligand exchange", "process": "Steps of this sort occur in a precursor's half-cycle of atomic layer deposition. These molecules and this surface are one of many combinations that were calculated for comparison, and need not be a working process.", "equation": "Si–O–H* + SiH(NMe₂)₃ → Si–O–SiH(NMe₂)₂* + HNMe₂", "notation": "A star marks what is bound to the surface. The atoms before a grafted atom count the surface's hydrogens that its ligands have taken, and it may be bonded to more. NMe₂ is dimethylamido.", "surface": "α-cristobalite SiO₂(101) with 4.9 single silanols per nm², carrying the product of O–H* + SiCl₄ → O–SiCl₃* + HCl, and then of O–SiCl₃* + H₂O → O–SiCl₂(OH)* + HCl, and then of O–SiCl₂(OH)* + H₂O → O–SiCl(OH)₂* + HCl, and then of O–SiCl(OH)₂* + H₂O → O–Si(OH)₃* + HCl. Its Si atom is bonded to one O of the face's own", "molecules": ["SiCl₄, silicon tetrachloride", "H₂O, water", "SiH(NMe₂)₃, tris(dimethylamino)silane (3DMAS)", "HNMe₂, dimethylamine"], "series": [{"series": "on α-cristobalite SiO₂(101) with 4.9 single silanols per nm²: first SiCl₄ binds at O–H and loses Cl as HCl; then H₂O replaces the grafted group's Cl with OH, releasing HCl (three times); and in this step a precursor of Si binds at the grafted group's O–H and loses NMe₂ as HNMe₂", "what_changes": "the rest of the precursor", "here": "SiH(NMe₂)₃"}, {"series": "on α-cristobalite SiO₂(101) with 4.9 single silanols per nm², at a grafted M–OH: SiH(NMe₂)₃ binds at O–H and loses NMe₂ as HNMe₂", "what_changes": "the hydroxide or amide that is grafted beneath", "here": "Si(OH)₃"}], "method": {"slab": "The slab was cut from the bulk crystal, with two sheets of tetrahedra. Its lowest layers are held at the bulk's places, and their cut bonds are capped with H. Its top was annealed with the learned potential PET-MAD-S 1.6, and r²SCAN+rVV10 then chose among several forms. The cell has r²SCAN+rVV10's own lattice constants. For this record DFT relaxed all but the 40 held atoms of the slab's 118 (Si₃₃H₁₈O₆₇), in a periodic cell of 12.86 by 12.86 Å at 99° (1.63 nm²) that is 27.5 Å high. Any DFT that went into making the slab beforehand, as for its lattice constants, was done in our DFT code, another plane-wave PAW code.", "dft": "Plane-wave PAW DFT in VASP 6.6.1, with a cutoff of 500 eV, the Γ point alone, Gaussian smearing of 0.01 eV and a dipole correction. Each gas is one molecule in a box, at the same cutoff. The PAW datasets are VASP's C_GW_new, H_GW, N_GW_new, O_GW_new and Si, whose projectors are applied in real space on slabs. Structures were converged on r²SCAN+rVV10's own forces, to 0.03 eV/Å unless a doubt says otherwise, by our optimiser, in which a learned potential only chooses the next point. Each energy is then a single point from a fresh start, with its total moment held at a whole number. Where a closed shell on a slab had orbitals that polarise easily, or a narrow gap, a start with opposed moments was tried too, and a triplet if that won, if the gap was narrow or, in r²SCAN+rVV10, if one atom had filled and empty levels close together. A molecule with a small gap was tried at other total moments. Other methods began from r²SCAN+rVV10's moments, and on a slab kept an open shell's total. The lowest state is given, and that search can miss a lower one. The values in HSE06-D3(BJ), rev-vdW-DF2 and RPBE are such single points on r²SCAN+rVV10's structures, and not those methods' own minima or saddles. RPBE has no dispersion term, so can put a state that dispersion binds, as it does a large adsorbed molecule, far too high. Short launches in RPBE start each run, seed its spins, and print the charges of r²SCAN+rVV10's orbitals, which they then hold still. Their energies and forces, of which VASP can warn, aren't used.", "search": "Paths were searched with the potential PET-MAD (PET-MAD-S 1.6, learned from r²SCAN without spin), with D3(BJ) added. From 12 choices of reacting atoms it relaxed 224 poses with the bonds half made, tried to climb from 32 of them to saddles, and drove the bonds from 20 other starts, and found 44 paths, repeats included. The choices were of these sorts: at an OH bonded to one Si, with that group's own hydrogen; at an OH bonded to one Si, whose proton is passed on by an OH bonded to one Si. A second learned potential made 190 further searches for saddles and relaxed 200 poses of the adsorbed gas. The path that is given began as the second potential's proposal. 9 of the lowest paths were then tried in DFT. The record gives one that runs downhill from the gas if there is one, and otherwise the lowest, preferring those without side reactions. Each saddle has a negative curvature in DFT, and was followed down on both sides. A lower path, or another reaction altogether, may exist. Any barrier between the gas and the path's start wasn't searched for in DFT.", "clusters": "A value “on a cluster” is the slab's in HSE06-D3(BJ), plus the named method's less HSE06-D3(BJ)'s on C6H23N3OSi2, which is cut from each structure around the reacting atoms, with H on its 3 cut bonds. A gas is its own cluster. Those runs are PySCF's, all-electron and scalar-relativistic (X2C), with density fitting and no counterpoise correction. The functionals are in x2c-TZVPPall with added diffuse functions, and the VV10 and rVV10 terms are evaluated on densities that were converged without them. Whatever the cluster leaves out, such as most of a molecule's binding by dispersion, stays the hybrid's. As a test of the cut, the change from r²SCAN+rVV10 to HSE06-D3(BJ) in the barrier differs by 0.07 eV between cluster and slab, or 10% of that value. In six other cases, ωB97M-V's values on a cluster lay a mean 0.07 eV (6%) from its values on the whole slab in our DFT code, mostly binding more, and 0.19 eV (25%) for one adsorption.", "zero_point_terms": "They are harmonic, from the vibrations of 16 atoms at and around the reacting bonds, with all the others held. Each is for r²SCAN+rVV10's own states, and needn't suit a method whose value is between others. None is given for a value whose free molecule isn't wholly among those atoms. DFT's are from central differences of 0.03 Å, which soften the turning of an X–H, so that a free H₂'s or HF's reads up to about 200i cm⁻¹. "}, "known_errors": ["This sort of step missed our check against measurements. Against 4 measured apparent activation energies, of silanes with silica's OH and of water with Al–CH₃, with zero-point terms added, r²SCAN+rVV10 was off by 0.27 eV on average (31% of their mean size), and too low in 2. On the same structures the error was 0.26 eV (30%) in HSE06-D3(BJ), 0.28 eV (33%) in rev-vdW-DF2, 0.48 eV (56%) in RPBE. Of 5 differences over 0.3 eV between those cases, r²SCAN+rVV10 had the right sign in 3, and was off by 0.45 eV (55%) on average. One reference was measured in supercritical CO₂, and one is our slope through two measured rates. No barrier of a metal precursor, or on a nitride, was checked. As a rough test of energies, one molecule's ligand exchanges in r²SCAN+rVV10 released this share of a whole cycle's measured heat, which includes the film's condensation: 72% for Al₂O₃. These checks, and any counts of repeated searches, are from calculations in our DFT code, another code. On our DFT code's structures for 81 cases, VASP's barriers and energies differed from that code's by a mean 0.016 eV in r²SCAN+rVV10 (1.4% of their mean size), by 0.009 eV or less in HSE06-D3(BJ) and RPBE (under 1%), and by 0.031 eV in rev-vdW-DF2 (3%). In the 38 quickest of 64 cases that were repeated whole, r²SCAN+rVV10's values differed by a median 0.013 eV (1%). But three of those searches ended with another path or site, and had values up to fourfold, or 1.5 eV, apart.", "In 97 random steps of this kind, searched with one potential, a second search with twice the tries found a path more than 0.1 eV lower, or one with no barrier, in 16, where barriers averaged 0.9 eV. Three slower ones hadn't ended, and neither search can find a mechanism that wasn't among its routes.", "In our DFT code, a finer k-mesh moved barriers and reaction energies by under 0.01 eV on average (under 1%), and by 0.17 eV at most.", "Energies are electronic ones, extrapolated to no smearing, with no zero-point, thermal or entropy terms and no spin–orbit coupling. They hold for this slab and coverage, and the slab's size wasn't varied for this case."], "reacting_bonds": {"site_and_mechanism": "at an OH bonded to one Si, with that group's own hydrogen", "bonds_to_form": ["H116–N131", "Si119–O114"], "bonds_to_break": ["O114–H116"], "bonds_free_to_break_or_stay": ["Si119–N131"]}, "outcome": "Two saddles were found on the path.", "values": [{"quantity": "barrier", "definition": "The energy of saddle 1 less that of the adsorbed complex. It's the path's largest rise from a minimum to a later saddle. The path itself starts 0.31 eV above the latter, and no barrier between those two was calculated.", "eV": {"r²SCAN+rVV10": 0.72, "HSE06-D3(BJ)": 0.75, "rev-vdW-DF2": 0.62, "RPBE": 0.56, "ωB97M-V on a cluster": 0.72}, "agreement": "The slab's 3 methods with dispersion span 0.13 eV, or 18% of r²SCAN+rVV10's value.", "zero_point_term_to_add_eV": {"r²SCAN+rVV10": 0.02}}, {"quantity": "saddle's energy from the gas", "definition": "The energy of saddle 1 less that of the reactants apart. It's negative where the saddle lies below the gas's level.", "eV": {"r²SCAN+rVV10": -0.48, "HSE06-D3(BJ)": -0.41, "rev-vdW-DF2": -0.48, "RPBE": 0.9, "ωB97M-V on a cluster": -0.47}, "agreement": "The slab's 3 methods with dispersion agree on the sign, and span 0.07 eV, or 15% of r²SCAN+rVV10's value. RPBE, without dispersion, has the opposite sign to r²SCAN+rVV10."}, {"quantity": "reverse barrier", "definition": "The energy of saddle 1 less that of the path's end. It's the largest such rise on the way back from the path's end.", "eV": {"r²SCAN+rVV10": 0.77, "HSE06-D3(BJ)": 0.89, "rev-vdW-DF2": 0.68, "RPBE": 1.27, "ωB97M-V on a cluster": 0.84}, "agreement": "The slab's 3 methods with dispersion span 0.21 eV, or 27% of r²SCAN+rVV10's value.", "zero_point_term_to_add_eV": {"r²SCAN+rVV10": 0.05}}, {"quantity": "largest rise", "definition": "Each method's own largest rise from one state to a later one, between the reactants and the products, among the states that it calculated. In r²SCAN+rVV10 it's from the adsorbed complex to saddle 1.", "eV": {"r²SCAN+rVV10": 0.72, "HSE06-D3(BJ)": 0.75, "rev-vdW-DF2": 0.62, "RPBE": 0.9, "ωB97M-V on a cluster": 0.72}, "agreement": "The slab's 3 methods with dispersion span 0.13 eV, or 18% of r²SCAN+rVV10's value.", "zero_point_term_to_add_eV": {"r²SCAN+rVV10": 0.02}}, {"quantity": "adsorption energy", "definition": "The energy of the adsorbed complex less that of the reactants apart. It's negative where the gas binds, before it reacts. Only places near the reacting sites were searched.", "eV": {"r²SCAN+rVV10": -1.2, "HSE06-D3(BJ)": -1.16, "rev-vdW-DF2": -1.1, "RPBE": 0.34, "ωB97M-V on a cluster": -1.18}, "agreement": "The slab's 3 methods with dispersion agree on the sign, and span 0.10 eV, or 8% of r²SCAN+rVV10's value. RPBE, without dispersion, has the opposite sign to r²SCAN+rVV10."}, {"quantity": "reaction energy", "definition": "The energy of the products apart less that of the reactants apart. It's negative where the step releases energy. The surface after was relaxed from this path's end, and may not be in its lowest form.", "eV": {"r²SCAN+rVV10": -0.96, "HSE06-D3(BJ)": -1.02, "rev-vdW-DF2": -0.9, "RPBE": -0.51, "ωB97M-V on a cluster": -1.02}, "agreement": "The slab's 3 methods with dispersion agree on the sign, and span 0.12 eV, or 12% of r²SCAN+rVV10's value. RPBE, without dispersion, has the same sign as r²SCAN+rVV10."}, {"quantity": "reaction energy to the lowest product found", "definition": "The same equation's energy, to the lowest product of a separate search over sites and conformers, which a learned potential proposed and DFT relaxed. No path to that product was calculated. This case's series take this value. Its route or site, before it relaxed: at an OH bonded to one Si, with that group's own hydrogen. In it O114 is bonded to Si110 and Si119; Si119 is bonded to H120, O114, N131 and N140.", "eV": {"r²SCAN+rVV10": -1.17, "HSE06-D3(BJ)": -1.17, "rev-vdW-DF2": -1.11, "RPBE": -0.67}, "agreement": "The slab's 3 methods with dispersion agree on the sign, and span 0.06 eV, or 5% of r²SCAN+rVV10's value. RPBE, without dispersion, has the same sign as r²SCAN+rVV10."}, {"quantity": "reaction energy before anything leaves", "definition": "The energy of the path's end less that of the reactants apart.", "eV": {"r²SCAN+rVV10": -1.25, "HSE06-D3(BJ)": -1.3, "rev-vdW-DF2": -1.16, "RPBE": -0.38, "ωB97M-V on a cluster": -1.3}, "agreement": "The slab's 3 methods with dispersion agree on the sign, and span 0.14 eV, or 11% of r²SCAN+rVV10's value. RPBE, without dispersion, has the same sign as r²SCAN+rVV10."}, {"quantity": "desorption energy of what leaves", "definition": "The energy of the products apart less that of the path's end. It includes the surface's relaxation afterwards, and no barrier to it was searched for.", "eV": {"r²SCAN+rVV10": 0.29, "HSE06-D3(BJ)": 0.28, "rev-vdW-DF2": 0.27, "RPBE": -0.13, "ωB97M-V on a cluster": 0.28}, "agreement": "The slab's 3 methods with dispersion agree on the sign, and span 0.02 eV, or 7% of r²SCAN+rVV10's value. RPBE, without dispersion, has the opposite sign to r²SCAN+rVV10.", "zero_point_term_to_add_eV": {"r²SCAN+rVV10": -0.01}}], "rate_constants": {"about": "log₁₀ of rates in s⁻¹ over one saddle at one site, by harmonic transition-state theory. Each takes its method's energies, and r²SCAN+rVV10's quantum vibrations of the atoms that the zero-point terms cover, with those under 50 cm⁻¹ raised to that. The spread is that of the methods with dispersion. It isn't the whole error, since tunnelling, other paths, anharmonic motion and the other atoms' entropy are left out. None is given where a barrier is too low for the theory, or from a molecule that the method binds by under 3kT. They haven't been checked against measurements, and aren't rates of growth or etching.", "tables": [{"of": "From the adsorbed complex over saddle 1. The molecule can desorb instead, so this doesn't rank gases by how readily they react.", "rates": [{"celsius": 100, "log10_per_second": {"r²SCAN+rVV10": 2.8, "HSE06-D3(BJ)": 2.4, "rev-vdW-DF2": 4.2, "RPBE": null, "ωB97M-V on a cluster": 2.8}, "spread_in_decades": 1.8}, {"celsius": 200, "log10_per_second": {"r²SCAN+rVV10": 5.0, "HSE06-D3(BJ)": 4.7, "rev-vdW-DF2": 6.0, "RPBE": null, "ωB97M-V on a cluster": 5.0}, "spread_in_decades": 1.3}, {"celsius": 300, "log10_per_second": {"r²SCAN+rVV10": 6.3, "HSE06-D3(BJ)": 6.1, "rev-vdW-DF2": 7.2, "RPBE": null, "ωB97M-V on a cluster": 6.4}, "spread_in_decades": 1.1}, {"celsius": 400, "log10_per_second": {"r²SCAN+rVV10": 7.3, "HSE06-D3(BJ)": 7.1, "rev-vdW-DF2": 8.1, "RPBE": null, "ωB97M-V on a cluster": 7.3}, "spread_in_decades": 1.0}]}, {"of": "Backwards from the path's end over saddle 1. The molecule can desorb instead, so this doesn't rank gases by how readily they react.", "rates": [{"celsius": 100, "log10_per_second": {"r²SCAN+rVV10": -0.4, "HSE06-D3(BJ)": -2.0, "rev-vdW-DF2": 0.8, "RPBE": null, "ωB97M-V on a cluster": -1.3}, "spread_in_decades": 2.8}, {"celsius": 200, "log10_per_second": {"r²SCAN+rVV10": 1.8, "HSE06-D3(BJ)": 0.6, "rev-vdW-DF2": 2.8, "RPBE": null, "ωB97M-V on a cluster": 1.1}, "spread_in_decades": 2.2}, {"celsius": 300, "log10_per_second": {"r²SCAN+rVV10": 3.3, "HSE06-D3(BJ)": 2.3, "rev-vdW-DF2": 4.1, "RPBE": null, "ωB97M-V on a cluster": 2.7}, "spread_in_decades": 1.8}, {"celsius": 400, "log10_per_second": {"r²SCAN+rVV10": 4.3, "HSE06-D3(BJ)": 3.5, "rev-vdW-DF2": 5.0, "RPBE": null, "ωB97M-V on a cluster": 3.8}, "spread_in_decades": 1.5}]}]}, "notes": ["Where two minima follow each other on the path, the saddle between them wasn't located. They can differ in conformation or in bonding.", "HSE06-D3(BJ)'s exact exchange is on VASP's coarser grid (PRECFOCK = Fast). "], "states": {"about": "All of these are r²SCAN+rVV10's, unless a key names another method. An atom's number is its place in the cell, and a bonded neighbour is any atom within about 1.3 times the sum of the covalent radii, which at a saddle can be a mere contact. Energies count from the surface before the step, with any arriving gas far away. An imaginary wavenumber is from DFT's curvature along a direction that the optimiser's model gave, so its size is roughly a lower limit. Stiff vibrations are the harmonic ones above 1300 cm⁻¹, of the atoms around the reacting bonds alone. A slab's gap and edges are those of the whole thin slab at its k-points, surface states and underside included, so they aren't the material's own. Where a molecule has no bound empty level, its LUMO is a state of its box. The dipole is the whole cell's, and is positive where its positive end is on top. Bader's charges are from VASP's smooth valence density, in basins that critic2 found, and in tests lay up to 0.23 e from those of our DFT code (about 6% of Si's, and 10% of H's). ", "in_order": [{"state": "the surface before the step", "is": "a minimum", "lengths_Å": {"O114–H116": 0.98}, "stiff_vibrations_per_cm": [3429], "bonded_neighbours_Å": {"O114": "H116 0.98, Si110 1.63", "H116": "O114 0.98"}, "bader_charges_e": {"O114": -1.51, "H116": 0.7}, "gap_eV": {"r²SCAN+rVV10": 6.56, "HSE06-D3(BJ)": 7.65}, "band_edges_from_the_vacuum_eV": {"r²SCAN+rVV10": {"highest_filled": -7.95, "lowest_empty": -1.39}, "HSE06-D3(BJ)": {"highest_filled": -8.9, "lowest_empty": -1.25}}, "dipole_e_Å": 0.06}, {"state": "the arriving gas", "is": "a molecule of SiC₆H₁₉N₃", "lengths_Å": {"Si119–N131": 1.72}, "bonded_neighbours_Å": {"Si119": "H120 1.49, N122 1.71, N140 1.72, N131 1.72", "N131": "C132 1.45, C130 1.45, Si119 1.72"}, "bader_charges_e": {"Si119": 2.98, "N131": -1.56}, "homo_lumo_gap_eV": {"r²SCAN+rVV10": 4.68, "HSE06-D3(BJ)": 5.06}}, {"state": "the adsorbed complex", "is": "a minimum off the path, the lowest that was found with the gas whole, which may lie at another site", "energy_eV": -1.2, "lengths_Å": {"Si119–N131": 1.76, "N131–H108": 1.68, "N140–H118": 1.78}, "bonded_neighbours_Å": {"H108": "O105 1.01", "H118": "O117 0.99", "Si119": "H120 1.48, N122 1.70, N140 1.74, N131 1.76", "N131": "C130 1.47, C132 1.47, Si119 1.76", "N140": "C139 1.46, C141 1.46, Si119 1.74"}, "bader_charges_e": {"H108": 0.67, "H118": 0.69, "Si119": 2.96, "N131": -1.49, "N140": -1.54, "sum over the atoms from the gas": 0.15}, "gap_eV": {"r²SCAN+rVV10": 4.32, "HSE06-D3(BJ)": 5.16}, "dipole_e_Å": 0.25}, {"state": "the path's start", "is": "a minimum", "energy_eV": -0.89, "lengths_Å": {"H116–N131": 1.61, "Si119–O114": 3.52, "O114–H116": 1.02, "Si119–N131": 1.77}}, {"state": "saddle 1", "is": "a saddle", "energy_eV": -0.48, "lengths_Å": {"H116–N131": 1.04, "Si119–O114": 2.41, "O114–H116": 1.7, "Si119–N131": 1.89}, "angles_deg": {"O114–H116–N131": 125, "Si119–N131–H116": 98, "H116–O114–Si119": 65, "N131–Si119–O114": 68}, "bonded_neighbours_Å": {"O114": "Si110 1.56", "H116": "N131 1.04", "Si119": "H120 1.47, N140 1.71, N122 1.72, N131 1.89", "N131": "H116 1.04, C132 1.47, C130 1.48, Si119 1.89"}, "bader_charges_e": {"O114": -1.55, "H116": 0.56, "Si119": 2.93, "N131": -1.42}, "gap_eV": {"r²SCAN+rVV10": 4.06, "HSE06-D3(BJ)": 4.81}, "dipole_e_Å": 0.67}, {"state": "intermediate 1", "is": "a minimum", "energy_eV": -0.69, "lengths_Å": {"H116–N131": 1.02, "Si119–O114": 1.83, "O114–H116": 2.06, "Si119–N131": 2.0}}, {"state": "intermediate 2", "is": "a minimum", "energy_eV": -0.67, "lengths_Å": {"H116–N131": 1.02, "Si119–O114": 1.83, "O114–H116": 1.98, "Si119–N131": 2.01}}, {"state": "saddle 2", "is": "a saddle", "energy_eV": -0.63, "lengths_Å": {"H116–N131": 1.02, "Si119–O114": 1.78, "O114–H116": 1.98, "Si119–N131": 2.15}, "angles_deg": {"O114–H116–N131": 104, "Si119–N131–H116": 97, "H116–O114–Si119": 82, "N131–Si119–O114": 76}, "bonded_neighbours_Å": {"O114": "Si110 1.59, Si119 1.78", "H116": "N131 1.02", "Si119": "H120 1.50, N140 1.73, N122 1.76, N131 2.15, O114 1.78", "N131": "H116 1.02, C130 1.47, C132 1.47, Si119 2.15"}, "bader_charges_e": {"O114": -1.62, "H116": 0.49, "Si119": 2.98, "N131": -1.27}, "gap_eV": {"r²SCAN+rVV10": 3.61, "HSE06-D3(BJ)": 4.37}, "dipole_e_Å": 0.71}, {"state": "intermediate 3", "is": "a minimum", "energy_eV": -1.2, "lengths_Å": {"H116–N131": 1.01, "Si119–O114": 1.67, "O114–H116": 2.31, "Si119–N131": 3.71}}, {"state": "the path's end", "is": "a minimum", "energy_eV": -1.25, "lengths_Å": {"H116–N131": 1.01, "Si119–O114": 1.67, "O114–H116": 2.34, "Si119–N131": 4.01}, "bonded_neighbours_Å": {"O114": "Si110 1.60, Si119 1.67", "H116": "N131 1.01", "Si119": "H120 1.48, O114 1.67, N122 1.69, N140 1.70", "N131": "H116 1.01, C130 1.45, C132 1.45"}, "bader_charges_e": {"O114": -1.63, "H116": 0.41, "Si119": 3.01, "N131": -1.14}, "gap_eV": {"r²SCAN+rVV10": 3.5, "HSE06-D3(BJ)": 4.45}, "dipole_e_Å": -0.15}, {"state": "the surface after the step", "is": "a minimum", "lengths_Å": {"Si119–O114": 1.66}, "stiff_vibrations_per_cm": [2241], "bonded_neighbours_Å": {"O114": "Si110 1.60, Si119 1.66", "Si119": "H120 1.48, O114 1.66, N122 1.69, N140 1.70"}, "bader_charges_e": {"O114": -1.62, "Si119": 3.01}, "gap_eV": {"r²SCAN+rVV10": 3.88, "HSE06-D3(BJ)": 4.76}, "band_edges_from_the_vacuum_eV": {"r²SCAN+rVV10": {"highest_filled": -5.37, "lowest_empty": -1.49}, "HSE06-D3(BJ)": {"highest_filled": -6.06, "lowest_empty": -1.29}}, "dipole_e_Å": -0.01}, {"state": "the leaving gas", "is": "a molecule of C₂H₇N", "lengths_Å": {"H116–N131": 1.01}, "bonded_neighbours_Å": {"H116": "N131 1.01", "N131": "H116 1.01, C130 1.45, C132 1.45"}, "bader_charges_e": {"H116": 0.4, "N131": -1.14}, "homo_lumo_gap_eV": {"r²SCAN+rVV10": 5.13, "HSE06-D3(BJ)": 5.61}}]}, "structures": {"about": "Positions in Å of the reacting groups and the atoms that hold them, with the vacuum along +z. The slab is periodic in its plane, so two bonded atoms may be printed a cell apart. The minima and saddles are r²SCAN+rVV10's.", "the path's start": "Si110 1.97 11.08 15.30; O114 1.14 10.62 16.57; H116 0.25 11.04 16.88; Si119 -2.37 10.74 16.59; H120 -1.90 10.61 15.19; C121 -4.50 11.94 15.27; N122 -3.92 11.44 16.51; C123 -4.76 11.65 17.67; H124 -5.46 11.46 15.06; H125 -3.83 11.75 14.44; H126 -4.68 13.02 15.32; H127 -4.30 11.22 18.56; H128 -5.75 11.18 17.53; H129 -4.93 12.72 17.85; C130 -0.88 12.99 16.53; N131 -1.11 11.76 17.30; C132 -1.16 12.03 18.74; H133 -0.78 12.73 15.47; H134 0.04 13.47 16.86; H135 -1.71 13.70 16.64; H136 -0.18 12.40 19.08; H137 -1.39 11.12 19.29; H138 -1.91 12.79 18.98; C139 -3.59 8.47 17.57; N140 -2.43 9.33 17.56; C141 -1.25 8.65 18.06; H142 -4.45 8.97 17.11; H143 -3.86 8.18 18.60; H144 -3.41 7.54 17.00; H145 -1.03 7.74 17.48; H146 -0.37 9.29 18.01; H147 -1.39 8.35 19.11", "saddle 1": "Si110 1.79 11.32 15.31; O114 0.71 11.10 16.41; H116 -0.16 11.80 17.69; Si119 -1.67 10.73 16.35; H120 -1.34 11.32 15.05; C121 -4.11 11.63 15.37; N122 -3.39 10.82 16.33; C123 -4.29 10.12 17.23; H124 -4.84 11.04 14.80; H125 -3.42 12.09 14.66; H126 -4.68 12.44 15.86; H127 -3.73 9.55 17.97; H128 -4.93 9.42 16.67; H129 -4.95 10.83 17.75; C130 -1.38 13.36 17.18; N131 -1.19 11.99 17.69; C132 -1.85 11.78 18.99; H133 -0.74 13.50 16.30; H134 -1.09 14.08 17.95; H135 -2.42 13.51 16.90; H136 -1.43 12.47 19.73; H137 -1.69 10.75 19.31; H138 -2.92 11.96 18.88; C139 -2.00 8.02 16.44; N140 -1.32 9.19 16.99; C141 -0.16 8.79 17.77; H142 -2.85 8.33 15.83; H143 -2.37 7.37 17.25; H144 -1.32 7.42 15.82; H145 0.60 8.29 17.15; H146 0.34 9.65 18.22; H147 -0.47 8.10 18.56", "saddle 2": "Si110 1.83 11.34 15.27; O114 0.70 11.15 16.36; H116 0.30 11.43 18.28; Si119 -1.01 10.63 16.33; H120 -1.14 11.32 15.00; C121 -3.59 11.64 15.78; N122 -2.75 10.76 16.56; C123 -3.53 10.02 17.53; H124 -4.39 11.09 15.27; H125 -3.00 12.16 15.02; H126 -4.07 12.41 16.41; H127 -2.93 9.25 18.01; H128 -4.37 9.52 17.03; H129 -3.97 10.67 18.31; C130 -1.32 12.63 18.52; N131 -0.71 11.31 18.34; C132 -0.99 10.41 19.48; H133 -0.98 13.29 17.72; H134 -1.05 13.07 19.49; H135 -2.40 12.53 18.45; H136 -0.47 10.75 20.38; H137 -0.66 9.40 19.23; H138 -2.06 10.40 19.68; C139 -1.69 7.97 15.95; N140 -0.73 8.93 16.46; C141 0.54 8.30 16.77; H142 -2.61 8.47 15.67; H143 -1.91 7.19 16.70; H144 -1.29 7.46 15.06; H145 0.99 7.84 15.88; H146 1.25 9.01 17.19; H147 0.39 7.48 17.50", "the path's end": "Si110 1.88 11.08 15.22; O114 0.74 10.61 16.25; H116 0.78 12.18 17.98; Si119 -0.72 9.81 16.11; H120 -0.98 9.76 14.66; C121 -3.00 11.37 16.02; N122 -2.05 10.60 16.80; C123 -2.33 10.60 18.22; H124 -4.01 10.95 16.11; H125 -2.73 11.36 14.96; H126 -3.04 12.41 16.36; H127 -1.62 9.96 18.75; H128 -3.34 10.23 18.41; H129 -2.24 11.61 18.64; C130 -0.35 13.76 17.41; N131 0.27 12.93 18.43; C132 1.16 13.70 19.28; H133 -0.87 13.11 16.69; H134 0.37 14.39 16.85; H135 -1.09 14.42 17.86; H136 1.94 14.25 18.72; H137 1.66 13.04 19.99; H138 0.58 14.43 19.85; C139 -1.59 7.42 17.11; N140 -0.47 8.32 16.89; C141 0.82 7.65 17.01; H142 -2.53 7.95 16.95; H143 -1.58 7.03 18.13; H144 -1.56 6.56 16.42; H145 0.94 6.85 16.26; H146 1.63 8.37 16.90; H147 0.91 7.19 18.00"}, "run_times": ["search for the lowest product with the learned potential PET-MAD and D3(BJ), 5 runs (117 to 147 atoms): 488 to 685 s each on 16 vCPUs (AMD EPYC, Intel Xeon).", "first guesses at the step's saddles with the learned potential PET-MAD and D3(BJ), 5 runs (117 to 147 atoms): 446 to 949 s each on 16 vCPUs (AMD EPYC, Intel Xeon).", "relaxations with a learned potential, and not DFT, 6 runs (115 to 147 atoms): 32 to 47 s each on one shared H100.", "checks of the proposed structures with the learned potential PET-MAD and D3(BJ), 6 runs (117 to 147 atoms): 29 to 519 s each on 8 vCPUs (AMD EPYC, Intel Xeon).", "search for the step's paths with the learned potential PET-MAD and D3(BJ) (147 atoms): 6,055 s on 16 vCPUs (AMD EPYC).", "searches for saddles and their ends with a learned potential, and not DFT, 3 runs (147 atoms): 64 to 366 s each on one shared H100.", "single points of a molecule or a capped cluster in HSE06-D3(BJ), ωB97M-V, r²SCAN+rVV10, in a triple-zeta basis, in PySCF, 4 runs (6 to 29 atoms): 23 to 279 s each on 8 vCPUs (AMD EPYC, Intel Xeon).", "single points of a molecule or a capped cluster in HSE06-D3(BJ), ωB97M-V, r²SCAN+rVV10, in a triple-zeta basis, in PySCF, 4 runs (35 atoms): 215 to 252 s each on 16 vCPUs (AMD EPYC, Intel Xeon)."]}